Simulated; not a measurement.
{"formula": "C10H12IN3", "space_group": "P-1", "property": "relaxed structure and formation energy", "method": {"name": "r²SCAN+rVV10", "program": "dft", "known_error": "On molecular and organic crystals with hydrogen in our tests, none with a Hubbard U, it put 14 formation energies 0.1 eV per atom below their measured enthalpies, and made volumes 5% too small, on average. Its competing phases and elements may have used any of our builds. Put on one zero, their energies agreed within 0.13 meV per atom in nine of ten, but about one magnetic run in fifty ended in another state."}, "notes": ["A learned potential took the relaxation's first steps, and DFT finished it. No distortion of lower symmetry was looked for, except any that an order of spins or orbitals brings, so the crystal may be unstable against one.", "The values with spin–orbit coupling rest on a further run, with no atom moved. All the others leave it out.", "The hull is built from a list of measured and predicted phases of these elements, in the same method. Most of those were relaxed by a learned potential and then loosely by DFT, which in a few left the potential's cell as it was.", "The formation energy leaves out zero-point energy, which matters with so much hydrogen.", "The cohesive energy is relative to free atoms, and not to free molecules.", "An organic compound can lie far above the hull and still keep, since its bonds change only over high barriers.", "The groups are judged by their atoms' distances, and leave out bonds to metals.", "A label such as C1 counts that element's sites, in the structure's order.", "The formation energy is relative to graphite, H₂ molecules, N₂ molecules and solid I₂.", "Our list of phases has no other structure of this formula, so none was compared.", "With spin–orbit coupling a gap in r²SCAN+rVV10 is usually too narrow, so it needn't be nearer the real one than the gap without."], "caution": "Some of these results are doubtful; see the notes after them.", "structure": {"cell": {"a": 7.749, "b": 8.211, "c": 9.914, "alpha": 114.26, "beta": 103.61, "gamma": 93.37}, "sites": [["C", "2i", 0.0323, 0.5035, 0.2108], ["C", "2i", 0.0433, 0.6496, 0.9304], ["C", "2i", 0.0569, 0.2192, 0.004], ["C", "2i", 0.1028, 0.2319, 0.6322], ["C", "2i", 0.2129, 0.5352, 0.2943], ["C", "2i", 0.2159, 0.2567, 0.5366], ["C", "2i", 0.2354, 0.2506, 0.0873], ["C", "2i", 0.3119, 0.4053, 0.2291], ["C", "2i", 0.3368, 0.1523, 0.4955], ["C", "2i", 0.3624, 0.7636, 0.1055], ["H", "2i", 0.0003, 0.0989, 0.8957], ["H", "2i", 0.0386, 0.8144, 0.4367], ["H", "2i", 0.147, 0.1346, 0.6768], ["H", "2i", 0.1892, 0.3615, 0.4981], ["H", "2i", 0.27, 0.6514, 0.4053], ["H", "2i", 0.3199, 0.1531, 0.0418], ["H", "2i", 0.312, 0.8196, 0.2061], ["H", "2i", 0.3613, 0.0486, 0.5357], ["H", "2i", 0.4048, 0.8714, 0.0766], ["H", "2i", 0.4135, 0.1673, 0.4213], ["H", "2i", 0.4531, 0.4202, 0.2878], ["H", "2i", 0.4743, 0.6954, 0.1274], ["N", "2i", 0.1061, 0.4031, 0.7634], ["N", "2i", 0.219, 0.6317, 0.9759], ["N", "2i", 0.2566, 0.4854, 0.8748], ["I", "2i", 0.2702, 0.832, 0.7268]], "relaxed_in": "r²SCAN+rVV10", "before_relaxation": {"source": "a measured one from the Crystallography Open Database", "space_group": "P-1", "cell": {"a": 7.884, "b": 8.227, "c": 9.996, "alpha": 114.09, "beta": 104.03, "gamma": 92.2}, "sites": [["C", "2i", 0.0275, 0.4978, 0.2101], ["C", "2i", 0.0465, 0.6512, 0.9296], ["C", "2i", 0.0543, 0.2196, 0.0038], ["C", "2i", 0.1077, 0.2381, 0.6295], ["C", "2i", 0.2053, 0.5288, 0.2916], ["C", "2i", 0.2214, 0.2642, 0.5381], ["C", "2i", 0.2294, 0.2505, 0.0829], ["C", "2i", 0.3044, 0.4022, 0.2246], ["C", "2i", 0.3387, 0.1579, 0.4966], ["C", "2i", 0.3626, 0.7617, 0.1012], ["H", "2i", 0.0045, 0.1168, 0.9094], ["H", "2i", 0.0154, 0.8094, 0.4366], ["H", "2i", 0.1502, 0.1481, 0.6665], ["H", "2i", 0.2091, 0.3604, 0.5089], ["H", "2i", 0.2546, 0.6304, 0.3869], ["H", "2i", 0.3035, 0.1669, 0.0411], ["H", "2i", 0.3201, 0.8103, 0.1922], ["H", "2i", 0.3527, 0.061, 0.525], ["H", "2i", 0.3987, 0.8604, 0.0781], ["H", "2i", 0.4091, 0.1782, 0.4385], ["H", "2i", 0.4267, 0.4169, 0.2748], ["H", "2i", 0.464, 0.7009, 0.1201], ["N", "2i", 0.1104, 0.4086, 0.7612], ["N", "2i", 0.2209, 0.633, 0.9718], ["N", "2i", 0.2597, 0.4893, 0.8708], ["I", "2i", 0.2737, 0.8349, 0.7263]]}}, "values": {"formation_energy_eV_per_atom": 0.004, "energy_above_hull_meV_per_atom": 257, "cohesive_energy_eV_per_atom": 4.65, "band_gap_eV": 1.9, "gap_is_direct": false, "least_direct_gap_eV": 1.91, "density_g_per_cm3": 1.82, "volume_Å3_per_atom": 10.58, "magnetic_order": "none", "formation_energy_with_spin_orbit_eV_per_atom": 0.005, "band_gap_with_spin_orbit_eV": 1.67, "least_direct_gap_with_spin_orbit_eV": 1.67, "covalent_groups_of_non_metals_per_formula_unit": {"C10H12N3": 1}, "dimensions_of_bonding": 0, "is_polar": false, "nearest_neighbours_Å": {"C–H": 1.08, "N–N": 1.31, "C–N": 1.37, "H–I": 2.9}, "neighbours": {"C1 and C2": "1 N at 1.37 Å and 2 C at 1.40 Å", "C3, C5, C7 and C8": "1 H at 1.08 Å and 2 C at 1.38 to 1.41 Å (C–C–C 116 to 122°)", "C4": "2 H at 1.09 and 1.10 Å (110° apart), 1 N at 1.47 Å and 1 C at 1.50 Å (N–C–C 112°)", "C6": "1 H at 1.09 Å and 2 C at 1.33 and 1.50 Å (C–C–C 122°)", "C9": "2 H at 1.09 Å (118° apart) and 1 C at 1.33 Å", "C10": "3 H at 1.09 Å and 1 N at 1.45 Å", "H1, H2, H3, H4, H5, H6, H7, H8, H9, H10, H11 and H12": "1 C at 1.08 to 1.10 Å", "N1 and N2": "1 N at 1.31 Å and 2 C at 1.37 to 1.47 Å", "N3": "2 N at 1.31 Å (106° apart)", "I": "6 H at 2.90 to 3.07 Å"}, "lowest_mixture_of_other_formulas": [{"formula": "C", "share_of_atoms": 0.365}, {"formula": "NH3", "space_group": "P2_13", "share_of_atoms": 0.308, "formation_energy_eV_per_atom": -0.365, "structure_is_from": "the Materials Project"}, {"formula": "NH4I", "space_group": "P4/nmm", "share_of_atoms": 0.231, "formation_energy_eV_per_atom": -0.499, "structure_is_from": "the Materials Project"}, {"formula": "CH4", "space_group": "I-43m", "share_of_atoms": 0.096, "formation_energy_eV_per_atom": -0.258, "structure_is_from": "the Materials Project"}], "energy_above_that_mixture_meV_per_atom": 257}, "measured": ["Measured at 100 K: a = 7.884 Å, b = 8.227 Å, c = 9.996 Å, α = 114.09°, β = 104.03° and γ = 92.20° (Buttrus et al., Acta Crystallographica E, 2012; COD 2236360). The relaxed volume is 3.0% smaller. In the measured cell, the relaxed fractional coordinates put every atom but H within 0.08 Å of its measured place, and every H within 0.22 Å. A measured place of H is often rough, above all where it was found with X-rays, which hardly see H and put it too near the atom that it is bonded to."], "notes_on_the_results": {"notes": ["The strongest bonds, judged by their lengths, form separate C₁₀H₁₂N₃ groups and single I atoms, and the shortest contact between those is H–H at 2.49 Å. That joins two of one kind of part, and not parts of different kinds. Between atoms other than H it is C–C at 3.38 Å.", "No moments survive from a start with parallel spins.", "The band gap is indirect, from the zone-boundary point k = (0.5, −0.5, 0) to the zone-boundary point k = (0, 0.5, −0.5). The least direct gap lies at the zone-boundary point k = (0, 0.5, −0.5). Here k is in the reciprocal axes of the conventional cell.", "In our tests on crystals of molecules, so narrow a gap in r²SCAN+rVV10 was typically 25 to 40% narrower than HSE06's, which may itself be too narrow."]}, "run_times": {"relaxation_and_ground_state": ["The learned potential PET-MAD, first guess at the structure, which DFT may not use (52 atoms): 39 s on 4 vCPUs (AMD EPYC).", "r²SCAN+rVV10 single point, 2 runs (52 atoms): 7 s (12 k-points) and 19 s (18 k-points, spin-polarised) on 16 vCPUs (Intel Xeon).", "r²SCAN+rVV10 relaxation, 2 runs (52 atoms): 29 s (18 k-points, 14 steps) and 37 s (96 k-points, 2 steps) on 16 vCPUs (Intel Xeon).", "r²SCAN+rVV10 single point with band energies, 2 runs (52 atoms, 18 k-points): 25 s (bands at 59 k-points) and 29 s (bands at 89 k-points) on 16 vCPUs (Intel Xeon).", "r²SCAN+rVV10+SOC single point with band energies, 2 runs (52 atoms, 12 k-points): 17 s (with a search for the band edges over many further k-points) and 26 s (bands at 13 k-points) on 16 vCPUs.", "Together these used 53 vCPU-minutes."]}}